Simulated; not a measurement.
{"formula": "Ag3NiSb3S8", "space_group": "R-3m", "property": "relaxed structure and formation energy", "method": {"name": "r²SCAN", "program": "dft", "known_error": "On magnetic metals in our tests, it missed measured formation enthalpies by 0.08 eV per atom and volumes by 2% on average. Its competing phases and elements may have used any of our builds. Put on one zero, their energies agreed within 0.13 meV per atom in nine of ten, but about one magnetic run in fifty ended in another state."}, "notes": ["A learned potential took the relaxation's first steps, and DFT finished it. No distortion of lower symmetry was looked for, except any that an order of spins or orbitals brings, so the crystal may be unstable against one.", "The values with spin–orbit coupling rest on a further run, with no atom moved and the spins started along c. All the others leave it out.", "The hull is built from a list of measured and predicted phases of these elements, in the same method. Most of those were relaxed by a learned potential and then loosely by DFT, which in a few left the potential's cell as it was.", "In our tests the cohesive energies of 22 transition metals missed by 0.4 eV per atom on average, and a compound carries its elements' errors in proportion.", "The states at the Fermi level are averaged over about 0.1 eV.", "A label such as S1 counts that element's sites, in the structure's order.", "Our list of phases has no other structure of this formula, so none was compared.", "Without a U, r²SCAN can turn an insulating sulfide or selenide with moments into a metal, as r²SCAN did GaV₄S₈ in our tests, though most such metals had no gap in HSE06 either.", "r²SCAN can give a metal moments that are too large, or that the real one lacks, and can choose the wrong order."], "structure": {"cell": {"a": 7.536, "c": 18.949}, "sites": [["Ag", "9d", 0.5, 0, 0.5], ["Ni", "3a", 0, 0, 0], ["Sb", "9e", 0.5, 0, 0], ["S", "6c", 0, 0, 0.2492], ["S", "18h", 0.1544, 0.8456, 0.0767]], "relaxed_in": "r²SCAN", "before_relaxation": {"source": "a calculated one from the Alexandria database", "space_group": "R-3m", "cell": {"a": 7.613, "c": 19.19}, "sites": [["Ag", "9d", 0.5, 0, 0.5], ["Ni", "3a", 0, 0, 0], ["Sb", "9e", 0.5, 0, 0], ["S", "6c", 0, 0, 0.2496], ["S", "18h", 0.147, 0.853, 0.0746]]}}, "values": {"formation_energy_eV_per_atom": -0.217, "energy_above_hull_meV_per_atom": 80, "cohesive_energy_eV_per_atom": 3.19, "band_gap_eV": 0.0, "states_at_fermi_level_per_eV_per_atom": 0.25, "unenhanced_sommerfeld_coefficient_mJ_per_K2_per_mol_of_atoms": 0.59, "density_g_per_cm3": 5.37, "volume_Å3_per_atom": 20.71, "magnetic_order": "antiferromagnetic", "kind_of_order_is_decided_in_this_method": true, "net_moment_μB_per_formula_unit": 0.0, "formation_energy_with_spin_orbit_eV_per_atom": -0.21, "band_gap_with_spin_orbit_eV": 0.0, "states_at_fermi_level_with_spin_orbit_per_eV_per_atom": 0.25, "dimensions_of_bonding": 3, "is_polar": false, "nearest_neighbours_Å": {"Ni–S": 2.49, "Ag–S": 2.68, "Sb–S": 2.69}, "neighbours": {"Ag": "6 S (2 at 2.68 and 4 at 2.70 Å) [AgS₆ octahedron, angles 80 to 100°]", "Ni": "6 S at 2.49 Å [NiS₆ octahedron]", "Sb": "6 S (4 at 2.69 and 2 at 2.70 Å) [SbS₆ octahedron, angles 82 to 98°]", "S1": "3 Ag at 2.68 Å and 3 Sb at 2.70 Å", "S2": "1 Ni at 2.49 Å, 2 Sb at 2.69 Å and 2 Ag at 2.70 Å"}, "shortest_distances_of_other_pairs_Å": {"Ag–Ag": 3.77, "Ni–Sb": 3.77, "Sb–Sb": 3.77, "Ag–Ni": 3.83, "Ag–Sb": 3.83}, "lowest_mixture_of_other_formulas": [{"formula": "AgSbS2", "space_group": "C2/c", "share_of_atoms": 0.8, "formation_energy_eV_per_atom": -0.264, "structure_is_from": "the Materials Project"}, {"formula": "NiS2", "space_group": "Pa-3", "share_of_atoms": 0.2, "formation_energy_eV_per_atom": -0.429, "structure_is_from": "the Materials Project"}], "energy_above_that_mixture_meV_per_atom": 80}, "notes_on_the_results": {"notes": ["Through its 6 S, Ag shares edges with 4 Ag, 2 Ni and 4 Sb, and corners with 6 Sb. Through its 6 S, Ni shares edges with 6 Ag and 6 Sb. Through its 6 S, Sb shares edges with 4 Ag, 2 Ni and 4 Sb, and corners with 6 Ag.", "The formation energy is relative to fcc Ag, ferromagnetic fcc Ni, rhombohedral Sb and orthorhombic S₈."]}, "run_times": {"relaxation_and_ground_state": ["The learned potential PET-OMat, first guess at the structure, which DFT may not use (15 atoms): 7 s on 4 vCPUs (Intel Xeon).", "r²SCAN single point, 3 runs (15 atoms): from 14 s (3×3×3 k-mesh, spin-polarised) to 19 s (196 k-points, light settings) on 4 vCPUs (AMD EPYC), summing to 48 s.", "r²SCAN single point, 10 runs (spin-polarised): from 9 s (15 atoms, 6×6×6 k-mesh, light settings) to 1.7 min (30 atoms, 216 k-points) on 16 vCPUs (AMD EPYC), summing to 4.7 min.", "r²SCAN relaxation (15 atoms, 5×5×5 k-mesh, spin-polarised, 6 steps): 16 s on 16 vCPUs (AMD EPYC).", "r²SCAN single point with band energies (30 atoms, 216 k-points, bands at 140 k-points, spin-polarised): 3.2 min on 16 vCPUs (AMD EPYC).", "r²SCAN single point with density of states (30 atoms, 32 k-points, 256-point k-mesh for the density of states, spin-polarised): 64 s on 16 vCPUs (Intel Xeon).", "r²SCAN+SOC single point with density of states (30 atoms, 32 k-points, 256-point k-mesh for the density of states): 3.1 min on 16 vCPUs (AMD EPYC).", "Together these used 3.3 vCPU-hours."]}}